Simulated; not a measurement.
{"formula": "Y2CuGa3", "space_group": "Pmm2", "property": "plasma frequency and Fermi velocity", "method": {"name": "r²SCAN", "program": "The DFT code and BoltzTraP2 26.3.1", "known_error": "In our tests on 28 metals, its plasma frequencies missed the measured ones by 13% in the median and were mostly too high, most of all in the magnets Fe and FeSn, at 1.7 and 2.6 times the measured."}, "notes": ["BoltzTraP2 interpolated the bands from 720 irreducible k-points. The sums over the Fermi surface are at 300 K, without spin–orbit coupling. The plasma frequency is Drude's, unscreened. All electrons are taken to have one mean free path λ, which isn't calculated. Correlations that make electrons heavier are left out."], "caution": "The crystal's structure or ground state is in some doubt; see the notes after the results.", "values": {"plasma_frequency_eV": 4.78, "rms_fermi_velocity_1e5_m_per_s": 5.82, "resistivity_times_mean_free_path_1e-16_ohm_m2": 13.2, "lowest_plasma_frequency_eV": 3.94, "highest_plasma_frequency_eV": 6.05, "resistivity_times_mean_free_path_along_best_axis_1e-16_ohm_m2": 8.0, "resistivity_times_mean_free_path_along_worst_axis_1e-16_ohm_m2": 21.8}, "structure": {"cell": {"a": 3.708, "b": 4.299, "c": 7.452}, "sites": [["Y", "1a", 0, 0, 0], ["Y", "1b", 0, 0.5, 0.4919], ["Cu", "1c", 0.5, 0, 0.3254], ["Ga", "1c", 0.5, 0, 0.6518], ["Ga", "1d", 0.5, 0.5, 0.1707], ["Ga", "1d", 0.5, 0.5, 0.8317]], "relaxed_in": "r²SCAN", "starting_structure": "a calculated one from the Alexandria database"}, "ground_state": {"method": "r²SCAN", "program": "dft", "energy_above_hull_meV_per_atom": 10, "magnetic_order": "none"}, "notes_on_the_results": {"notes": ["The plasma frequency is 6.05 eV along a, 4.05 along b and 3.94 along c, with a root mean square of 4.78. On their own k-mesh, these sums have 0.51 states per eV and atom at the Fermi level.", "The resistivity times λ is 8.00 × 10⁻¹⁶ Ω m² along a, 17.8 along b and 21.8 along c, with a harmonic mean of 13.2.", "The remaining notes are on the crystal's structure and ground state.", "The crystal lies 10 meV per atom above another structure of this formula, one built by analogy with a form of Y₂CuSi₃, in space group Fmmm."]}, "run_times": {"this_property": ["r²SCAN single point with band energies (6 atoms, 392 k-points, bands at 117 k-points): 23 s on 4 vCPUs (Intel Xeon).", "r²SCAN single point with band energies, 4 runs (6 atoms, 392 k-points): from 7 s (bands at 320 k-points) to 17 s (bands at 294 k-points) on 16 vCPUs, summing to 44 s.", "BoltzTraP2, band interpolation and Boltzmann transport, 3 runs (6 atoms, 5 bands): from 7 s (294 irreducible k-points) to 9 s (720 irreducible k-points) on 4 vCPUs (Intel Xeon), summing to 25 s.", "Together these used 15 vCPU-minutes."]}}